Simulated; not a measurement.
{"formula": "Mg2CrTaO6", "space_group": "P2_1/m", "property": "Bader charges", "method": {"name": "r²SCAN+U (U = 1 eV on Cr), with Bader's analysis of the density", "program": "our DFT code", "known_error": "In our tests on over 100 crystals, our DFT code's and VASP's mean charges of an element differed by 0.01 e in the median, and by about 0.3 e at most, in perchlorates, where our DFT code's match a calculation with all the electrons."}, "notes": ["Sites are numbered by element in the order of the structure's list, and are given only where an element's atoms differ by 0.05 e or more.", "A Bader charge is not an oxidation state: in a salt it's usually smaller, and in an alloy it also counts how the atoms share the space.", "Our own script averages the atoms' charges, and gives any maximum of the density on a bond between two like atoms of a non-metal or metalloid to those atoms.", "The values leave out spin–orbit coupling.", "The remaining notes are on the crystal's structure and ground state.", "In our tests on oxides, the gap in r²SCAN with a U missed measured ones by 0.5 eV on average, and was about as often too wide as too narrow.", "r²SCAN+U can choose the wrong magnetic order, or give one to a crystal that really has none."], "structure": {"cell": {"a": 5.109, "b": 7.505, "c": 5.321, "beta": 90.26}, "sites": [["Mg", "2e", 0.0126, 0.25, 0.4315], ["Mg", "2e", 0.4978, 0.25, 0.9592], ["Cr", "2a", 0, 0, 0], ["Ta", "2d", 0.5, 0, 0.5], ["O", "2e", 0.6313, 0.25, 0.5623], ["O", "2e", 0.8724, 0.25, 0.069], ["O", "4f", 0.1825, 0.067, 0.6822], ["O", "4f", 0.3227, 0.0675, 0.1876]], "relaxed_in": "r²SCAN+U (U = 1 eV on Cr)", "starting_structure": "a calculated one from the Alexandria database"}, "values": {"mean_charges_e": {"Mg": 1.77, "Cr": 1.89, "Ta": 3.0, "O": -1.4}, "charges_of_unlike_sites_e": {"O1": -1.43, "O2": -1.44, "O3": -1.38, "O4": -1.4}, "mean_basin_volumes_Å3": {"Mg": 4.9, "Cr": 7.7, "Ta": 8.8, "O": 12.6}}, "ground_state": {"method": "r²SCAN+U", "program": "our DFT code", "energy_above_hull_meV_per_atom": 101, "magnetic_order": "antiferromagnetic"}, "run_times": {"this_property": ["Our DFT code, r²SCAN+U single point with Bader charges (40 atoms, 96 k-points, spin-polarised): 74 s on 16 vCPUs (AMD EPYC)."]}}